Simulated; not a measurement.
{"formula": "CoAu2F8", "space_group": "P2_1/c", "property": "band gap and magnetic moments under pressure", "method": {"name": "r²SCAN+U (U = 2.3 eV on Co), from cells of slightly less and more volume with the shape and atoms relaxed, at 0 K", "program": "dft", "known_error": "In our tests of r²SCAN on nine mostly stiff crystals without moments, the gap's dE/d ln V was on average 1.0 eV from the measured one and its dE/dP 7 meV per GPa, though a soft crystal's error per GPa can be many times that, and those tests say nothing of a magnet's slopes."}, "notes": ["The slopes leave out spin–orbit coupling, which can change them.", "The remaining notes are on the crystal's structure and ground state.", "In our tests on five chlorides and bromides, the gap in r²SCAN with a U was up to 1.5 eV too narrow. We have tested no fluoride, whose gap may be several eV too narrow.", "r²SCAN+U can choose the wrong magnetic order, or give one to a crystal that really has none."], "caution": "Some of these results are doubtful; see the notes after them.", "values": {"gap_slope_with_pressure_meV_per_GPa": -29.6, "gap_slope_with_log_volume_eV": 0.76, "least_direct_gap_slope_with_log_volume_eV": 0.66, "log_moment_slope_with_log_volume": -0.02, "hydrostatic_bulk_modulus_GPa": 25.7}, "structure": {"cell": {"a": 5.547, "b": 5.492, "c": 10.781, "beta": 110.3}, "sites": [["Co", "2a", 0, 0, 0], ["Au", "4e", 0.368, 0.2063, 0.3384], ["F", "4e", 0.0664, 0.1032, 0.1919], ["F", "4e", 0.1663, 0.2049, 0.4568], ["F", "4e", 0.3282, 0.692, 0.516], ["F", "4e", 0.4353, 0.701, 0.2757]], "relaxed_in": "r²SCAN+U (U = 2.3 eV on Co)", "starting_structure": "a guess, made by putting other elements into another crystal's structure, and relaxing or resizing it with learned potentials"}, "ground_state": {"method": "r²SCAN+U", "program": "dft", "energy_above_hull_meV_per_atom": 0, "band_gap_eV": 1.93, "band_gap_with_spin_orbit_eV": 1.99, "magnetic_order": "antiferromagnetic"}, "notes_on_the_results": {"notes": ["With 2% less and more volume (steps of 0.02 in ln V), and the shape and atoms relaxed, in the same magnetic order, the pressure changes by +0.56 and −0.46 GPa, which is a bulk modulus of 25.7 GPa. Each 1% of volume changes a by 0.17%, b by 0.55% and c by 0.28%, and the angles too.", "The r²SCAN+U gap changes by −17 meV when squeezed and by +13 meV when stretched, so dE/d ln V is 0.76 eV and dE/dP is −29.6 meV per GPa.", "The least direct gap changes by −15 meV when squeezed and by +12 meV when stretched, so its dE/d ln V is 0.66 eV and its dE/dP is −25.8 meV per GPa.", "The integral of the spin density's size, which is 0.28 μB per atom, changes by +0.05% when squeezed and by −0.05% when stretched, so d ln m/d ln V is −0.02.", "A slope of under 1 eV in the volume is within the method's error, so even its sign is unsure."]}, "run_times": {"this_property": ["r²SCAN+U relaxation in a fixed cell, 9 runs (22 atoms, 140 k-points, spin-polarised): from 72 s (2 steps) to 3.6 min (5 steps) on 16 vCPUs (AMD EPYC), summing to 19 min.", "r²SCAN+U single point with band energies, 3 runs (22 atoms, 140 k-points, bands at 85 k-points, spin-polarised): 43 to 89 s each on 16 vCPUs (AMD EPYC), summing to 3.2 min.", "Together these used 5.8 vCPU-hours."]}}